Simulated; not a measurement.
{"formula": "K2CoCl2F2", "space_group": "C2/m", "property": "magnetic ordering temperature, exchange couplings and magnons", "method": {"name": "r²SCAN+U (U = 2.3 eV on Co) fit to collinear orders' energies, with a classical Monte Carlo", "program": "The DFT code and UppASD 6.0.2", "known_error": "On oxides and fluorides with a U it was mostly too low, and came within a quarter of the measured ordering temperature for 7 of 9 in our first test but only 1 of 11 in a second, where it gave 0.1 to 2 times the measured one, and it was far too high for a ferromagnetic iodide."}, "notes": ["These values belong to the calculated collinear order, which may well not be the real one, and another order would have others.", "The couplings are from the energies of collinear orders, with the relaxed crystal held. 16 runs were made, in cells of up to 28 atoms. The k-meshes have 18 to 48 points.", "The model leaves out anisotropy, which can hold a collinear order against a small gain.", "The Curie–Weiss temperature is much rougher than an ordering temperature, and can have the wrong sign where couplings compete.", "A coupling's neighbours are the number of such pairs that an atom of its first site has, on average.", "With the same couplings, quantum spins S would have mean-field and Curie–Weiss temperatures (S + 1)/S times as large as these classical ones.", "With a U the couplings and magnons may still be too strong. Classical spins order too low, which can hide that in the temperature.", "The remaining notes are on the crystal's structure and ground state.", "In our tests on five chlorides and bromides, the gap in r²SCAN with a U was up to 1.5 eV too narrow. We have tested no fluoride, whose gap may be several eV too narrow.", "r²SCAN+U can choose the wrong magnetic order, or give one to a crystal that really has none."], "caution": "Some of these results are doubtful; see the notes after them.", "values": {"curie_temperature_K": null, "mean_field_temperature_K": null, "curie_weiss_temperature_K": 7.3, "model_keeps_the_order": false, "magnon_bandwidth_meV": null, "mean_spins_with_what_they_induce_μB": {"Co": 3.0}, "chief_couplings": [{"pair": "Co–Co", "distance_Å": 3.83, "neighbours": 2, "J_meV": 1.1}, {"pair": "Co–Co", "distance_Å": 7.05, "neighbours": 2, "J_meV": -0.03}, {"pair": "Co–Co", "distance_Å": 7.65, "neighbours": 2, "J_meV": -0.12}]}, "structure": {"cell": {"a": 12.495, "b": 3.826, "c": 7.046, "beta": 121.01}, "sites": [["K", "4i", 0.1808, 0, 0.7146], ["Co", "2a", 0, 0, 0], ["Cl", "4i", 0.4541, 0, 0.7226], ["F", "4i", 0.1715, 0, 0.0749]], "relaxed_in": "r²SCAN+U (U = 2.3 eV on Co)", "starting_structure": "a calculated one from the Alexandria database"}, "ground_state": {"method": "r²SCAN+U", "program": "dft", "energy_above_hull_meV_per_atom": 40, "magnetic_order": "ferromagnetic", "kind_of_order_is_decided_in_this_method": false}, "notes_on_the_results": {"notes": ["They are fitted to E = −Σ J e·e over pairs of unit vectors, so a positive J favours parallel spins. There are 5 couplings, out to 7.7 Å, which take in those of longer bonds. Of the couplings, 2 are too small to tell from none, and taken as none. The fit misses the energies by 0.01 meV per spin, where those energies span 2.3 meV per spin. One of the orders lies 0.07 meV per spin below the calculated order.", "All of one atom's couplings add up to: Co +1.88 meV.", "Cooled in UppASD, the model ends in a spiral or canted state, 0.06 meV per spin below this order. That gain is 6.3% of the cooled state's energy. In that state the Co–Co pairs at 7.05 Å that are parallel in this order have a mean cosine of −1.00.", "In a classical Monte Carlo (UppASD) the cooled state orders at 1.1 K, against 7.8 K in mean field. Since that state isn't the collinear order that was calculated, neither of its temperatures is given as a value. In one direction its order has next to no stiffness, since its layers or chains are hardly coupled or since couplings cancel, and a lone layer or chain of such spins never quite orders. So the Monte Carlo's figure is only an estimate: the temperature at which the order spreads across the finite sample that was simulated, or across one of its layers. Whether and where the real crystal orders would depend on its anisotropy and on quantum fluctuations, which are left out.", "The remaining notes are on the crystal's structure and ground state.", "The magnetic order is undecided, since the lowest states are too close to rank with confidence."]}, "run_times": {"this_property": ["r²SCAN+U single point, 8 runs (14 atoms, 36 k-points, spin-polarised): 25 to 39 s each on 4 vCPUs (Intel Xeon), summing to 4.1 min.", "r²SCAN+U single point, 8 runs (spin-polarised): from 10 s to 29 s (both of those: 28 atoms, 18 k-points) on 16 vCPUs, summing to 2.5 min.", "UppASD, classical Heisenberg Monte Carlo temperature scan with the model's ground state (1 spin and 3 couplings per cell, supercells of some thousands of spins): 32 s on 16 vCPUs (AMD EPYC).", "Together these used 66 vCPU-minutes."]}}